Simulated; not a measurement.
{"property": "binding energies and charge levels of a defect pair", "host": "wurtzite GaN", "formula": "GaN", "space_group": "P6_3mc", "defect": "Si on a site of Ga next to an interstitial F", "symbol": "Si_Ga–F_i", "method": "The defects' values and the gaps are calculated by DFT, and not measured. The main ones are the hybrid HSE06's, with r²SCAN's beside them where those were obtained. The program is the DFT code, a plane-wave PAW code, at 420 eV, with one mean-value k-point in each supercell. In every functional the cell is held at r²SCAN's lattice, and the host's sites and the distances between them are r²SCAN's. At each charge r²SCAN relaxed many starts in the small cell (sites, bonds made or broken, spins and random moves), and the best of those in the main cell. HSE06 then relaxed the best few at the charges that might be stable, with further starts where a carrier might settle on one atom. Charged cells have Kumagai and Oba's correction (Phys. Rev. B 89, 195205), by our own code, with the static permittivity. Band edges are the perfect crystal's in the same functional, a hybrid's from a coarse mesh plus r²SCAN's change to a fine one, and they aren't shifted to the measured gap. As a check of the size, r²SCAN's lowest structures were relaxed again in the large cell. There is no spin–orbit coupling, dispersion term or vibrational energy. Each run's spin is collinear and fixed. Open shells with no net spin were tried only on dangling bonds in a covalent crystal, or where some moments had turned over by themselves. Holes on separate anions were mostly tried only with parallel spins, so their net spin is undecided.", "known_error": "Against 60 measured levels of pairs, most of them in Si and none a deep one in an oxide, this method's HSE06 missed by 0.09 eV on average and by at most 0.42, so close levels or spins may be in the wrong order, and 14 of the 60 came out metastable or at or beyond a band's edge. Against 18 measured binding energies HSE06 missed by 0.21 eV on average and by at most 0.74, nearly always binding too strongly. Other functionals' values weren't checked against measurements. Levels in wide-gap oxides and nitrides are probably less sure, since they move with the share of exact exchange. The large cell moved about 95% of r²SCAN's levels and bindings by 0.09 eV or less, though it tends to move a layered host's further. Searching 61 defects again, with three times the random moves, found a lower state in HSE06 for 5 of them, by 0.2 to 0.5 eV, and at 7 of 183 stable charges.", "definitions": "The two parts are nearest neighbours of their kinds of site, and an interstitial lies beside its partner or on an atom beside it. A binding energy is the separate parts' energy less the pair's, so it's positive where they attract. At a fixed charge the parts share it in the cheapest way that their counted states allow, which may leave a hole (h⁺) or an electron (e⁻) to the crystal. At a given Fermi level each has its own stable charge, and electrons come and go at that level. A neutral defect is the lowest of its neutral state and its charged ones with their carriers given to the crystal, at the band's edge or self-trapped. Each charge has the lowest sites, shape and spin that were found for it, so a level may join states on unlike sites. Levels are thermodynamic. Stable charges, structures and unlabelled values are HSE06's. A level at or just beyond an edge is of a localised state, and may lie inside the real gap, above all where HSE06's is too narrow. Another functional's values are for the same charges, from its own valence band, and may lie outside its own gap. They're left out where no such state was obtained in it, or its lowest isn't counted. A state isn't counted if a carrier has over 30% of its weight spread on the far half of the atoms, so shallow, hydrogen-like levels are missing, and such a donor or acceptor shows as charged across the gap. Nor is one in which the host breaks down at an extreme charge, by joining its anions with more holes than the parts bring or by further atoms leaving their sites, though most that have a milder charge's shape do count, as do most pairs with v_O at +2. Such states weren't searched in full. A state's energy is its cell's less the perfect cell's, with its electrons exchanged at the valence band's top and no reservoir for its atoms. Its nearest atoms are in Å from its middle. An atom's moment is the spin in its share of the cell, which can be a neighbour's dangling bond's. A small v is a vacancy.", "notes_with_values_in_HSE06_unless_they_name_another_method": ["Some of these results are doubtful; see the notes after them."], "band_gap_eV": {"HSE06": 3.2, "r2SCAN": 2.35}, "binding_energies": {"at_fixed_charge": [{"reaction": "Si_Ga(+1) + F_i(+1) → Si_Ga–F_i(+2)", "binding_eV": {"HSE06": -0.43}}, {"reaction": "Si_Ga(+1) + F_i(-1) → Si_Ga–F_i(0)", "binding_eV": {"HSE06": 0.48, "r2SCAN": 0.44, "r2SCAN_in_the_large_cell": 0.43}}], "by_fermi_level_in_HSE06": [{"fermi_level": "the valence band's top", "reaction": "Si_Ga(+1) + F_i(+1) → Si_Ga–F_i(+2)", "binding_eV": {"HSE06": -0.43}}, {"fermi_level": "mid-gap", "reaction": "Si_Ga(+1) + F_i(-1) → Si_Ga–F_i(0)", "binding_eV": {"HSE06": 0.48}}, {"fermi_level": "the conduction band's bottom", "reaction": "Si_Ga(+1) + F_i(-1) → Si_Ga–F_i(0)", "binding_eV": {"HSE06": 0.48}}], "between_neutral_defects_in_HSE06": {"binding_eV": {"HSE06": 3.01}, "with_their_carriers_in_the_crystal": ["Si_Ga(+1)"]}}, "stable_charges_in_HSE06": [2, 0], "charge_transition_levels": [{"transition": "(+2/0)", "above_valence_band_eV": {"HSE06": 0.27}, "below_conduction_band_in_HSE06_eV": 2.92}], "levels_of_metastable_charges_between": [{"transition": "(+2/+1)", "above_valence_band_eV": {"HSE06": 0.37}, "below_conduction_band_in_HSE06_eV": 2.83}, {"transition": "(+1/0)", "above_valence_band_eV": {"HSE06": 0.18, "r2SCAN": -0.3}, "below_conduction_band_in_HSE06_eV": 3.02}], "parts_alone": {"Si_Ga": {"stable_charges_in_HSE06": [1], "charge_transition_levels": []}, "F_i": {"stable_charges_in_HSE06": [1, -1], "charge_transition_levels": [{"transition": "(+1/-1)", "above_valence_band_eV": {"HSE06": 0.73, "r2SCAN": 0.1, "r2SCAN_in_the_large_cell": 0.1}, "below_conduction_band_in_HSE06_eV": 2.47}], "levels_of_metastable_charges_between": [{"transition": "(+1/0)", "above_valence_band_eV": {"HSE06": 0.78, "r2SCAN": 0.05, "r2SCAN_in_the_large_cell": 0.05}, "below_conduction_band_in_HSE06_eV": 2.42}, {"transition": "(0/-1)", "above_valence_band_eV": {"HSE06": 0.67, "r2SCAN": 0.16, "r2SCAN_in_the_large_cell": 0.14}, "below_conduction_band_in_HSE06_eV": 2.52}]}}, "states": [{"method": "HSE06", "charge": 2, "stable_for_fermi_levels_eV": [0.0, 0.27], "net_spin_μB": 0, "structure": "One Si lies on a 4-fold site of Ga, with 4 N at 1.75 to 1.80 Å. One F lies 0.95 Å from a 4-fold site of N, with 1 N at 1.46 Å and 1 Ga at 1.95 Å. Those two atoms are 2.60 Å apart. Of the host's other atoms, these have drawn apart: Ga–N from 1.95 to 3.27 Å.", "energy_eV": {"HSE06": 2339.609}, "of_which_Kumagai_Oba_correction_eV": 0.682, "nearest_atoms": ["Si -0.23 1.00 0.80", "F 0.23 -1.00 -0.80", "N -0.24 -0.79 0.57", "N -0.23 0.91 2.55", "N 1.22 1.70 0.10", "N -1.67 1.71 0.09", "Ga -0.23 -0.99 -2.70", "Ga 1.52 -1.97 0.85", "N 1.42 -1.93 -2.72", "N -0.23 0.91 -2.68"], "next_state_found": {"method": "HSE06", "higher_by_eV": {"HSE06": 0.2}, "net_spin_μB": 0, "structure": "One Si lies on a 4-fold site of Ga, with 4 N at 1.75 to 1.80 Å. One F lies 0.84 Å from a 4-fold site of N, with 1 N at 1.50 Å and 1 Ga at 1.90 Å. Those two atoms are 2.79 Å apart. Of the host's other atoms, these have drawn apart: Ga–N from 1.95 to 3.25 Å."}}, {"method": "HSE06", "charge": 1, "stable_for_fermi_levels_eV": null, "net_spin_μB": 1, "structure": "One Si lies on a 4-fold site of Ga, with 4 N at 1.77 to 1.78 Å. One F lies between the sites, with 4 Ga at 1.86 to 2.39 Å and 1 N at 2.07 Å. Those two atoms are 2.49 Å apart. Of the host's other atoms, these have drawn apart: Ga–N from 1.95 to 3.13 Å. Its largest moments, in μB, are 0.76 on N and 0.10 on F.", "energy_eV": {"HSE06": 2339.981}, "of_which_Kumagai_Oba_correction_eV": 0.178}, {"method": "HSE06", "charge": 0, "stable_for_fermi_levels_eV": [0.27, 3.2], "net_spin_μB": 0, "structure": "One F lies between the sites, with 1 Si at 1.78 Å, 4 Ga at 2.01 to 2.57 Å and 6 N at 2.21 to 2.44 Å. One Si lies on a 4-fold site of Ga, with 1 F at 1.78 Å and 4 N at 1.83 to 1.86 Å. Those two atoms are 1.78 Å apart.", "energy_eV": {"HSE06": 2340.157}, "of_which_Kumagai_Oba_correction_eV": 0, "nearest_atoms": ["F 0.00 0.82 0.34", "Si 0.00 -0.82 -0.34", "N 1.54 -0.14 -1.06", "N -1.55 -0.14 -1.06", "N 0.00 -1.07 1.48", "N 0.00 -2.57 -0.96", "Ga 1.58 1.83 -0.39", "Ga -1.58 1.83 -0.39", "N -1.67 1.87 1.61", "N 1.67 1.87 1.61", "N 0.00 2.81 -1.08", "Ga 1.59 -0.01 2.18", "Ga -1.59 -0.01 2.18", "Ga 0.00 2.74 2.19"], "next_state_found": {"method": "HSE06", "higher_by_eV": {"HSE06": 0.2}, "net_spin_μB": 0, "structure": "One F lies between the sites, with 3 Ga at 1.97 Å and 6 N at 2.30 to 2.43 Å. One Si lies on a 4-fold site of Ga, with 4 N at 1.79 to 1.80 Å. Those two atoms are 2.63 Å apart."}}], "search": {"charges_tried": [-2, -1, 0, 1, 2, 3, 4], "r2SCAN_relaxations_in_the_small_cell": 454, "r2SCAN_relaxations_in_the_main_cell": 35, "HSE06_relaxations": 13}, "host_crystal": {"lattice": "relaxed in r²SCAN", "primitive_cell_Å": ["3.1830 0.0000 0.0000", "-1.5915 2.7566 0.0000", "0.0000 0.0000 5.1833"], "atoms_Å": ["Ga 0.0000 1.8377 0.0001", "Ga 1.5915 0.9189 2.5917", "N 0.0000 1.8377 1.9530", "N 1.5915 0.9189 4.5447"], "static_permittivity_in_r2SCAN_xx_yy_zz": [9.6, 9.6, 10.6], "supercells": {"small": {"atoms": 72, "nearest_image_Å": 9.9}, "main": {"atoms": 156, "nearest_image_Å": 12.6, "matrix": [[3, -1, 1], [-2, -3, 2], [1, -2, -2]], "k_point": [0.23, 0.27, 0.25]}, "large": {"atoms": 312, "nearest_image_Å": 16.4}}}, "notes_on_the_results": {"notes_with_values_in_HSE06_unless_they_name_another_method": ["Si_Ga–F_i(+2) is metastable: in r²SCAN the same atoms are 0.40 eV lower as another defect, which isn't counted and wasn't itself searched. There: One N lies between the sites, with 1 N at 1.56 Å, 1 Si at 1.66 Å and 1 Ga at 1.87 Å. One Si lies 0.44 Å from a 4-fold site of Ga, with 4 N at 1.66 to 1.76 Å. One F lies 0.46 Å from a 4-fold site of N, with 3 Ga at 2.04 to 2.11 Å and 1 N at 2.49 Å. Of the host's other atoms, these have drawn apart: Ga–N from 1.95 to 2.80 Å.", "In r²SCAN, at some Fermi levels, the atoms of F_i are lower as another defect of charge +2, which isn't counted. There: One N lies between the sites, with 1 N at 1.38 Å and 2 Ga at 1.82 to 2.11 Å. One F lies 0.53 Å from a 4-fold site of N, with 4 Ga at 2.00 to 2.55 Å and 1 N at 2.40 Å. Those two atoms are 2.40 Å apart. Of the host's other atoms, these have drawn apart: N–Ga from 1.95 to 2.65 Å. Its largest moments, in μB, are 0.63 on N and 0.22 on N."]}, "run_times": ["search of many r²SCAN relaxations, four at a time, in the small cell, 11 runs (72 to 73 atoms): 704 to 1,296 s each on 16 vCPUs (AMD EPYC).", "r²SCAN relaxation, in the main cell, 36 runs: 49 to 531 s each on 8 vCPUs (AMD EPYC).", "HSE06 band edges, in the primitive cell (4 atoms): 11 s on 32 vCPUs (AMD EPYC).", "r²SCAN band edges, in the primitive cell, 2 runs (4 atoms): 6 to 9 s each on 32 vCPUs (AMD EPYC).", "HSE06 relaxation, in the main cell, 14 runs: 6 to 25 s each on one H100.", "r²SCAN relaxation, in the large cell: 58 s on 32 vCPUs (AMD EPYC).", "r²SCAN relaxation, in the large cell, 2 runs: 5 to 7 s each on one H100."]}